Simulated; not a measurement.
{"material": "YGe on 6H-SiC(000-1)", "family": "contacts to silicon carbide", "design": {"semiconductor": "6H-SiC", "face": "(000-1)", "contact": "YGe"}, "name": "YGe on 6H-SiC(000-1)", "semiconductor": "6H-SiC", "semiconductor_face": "(000-1)", "contact": "YGe", "contact_structure": "CrB type", "contact_space_group": "Cmcm", "spin": "none, so any magnetic order is left out", "terminating_element": null, "segregated_element": null, "method": "Periodic cells of alternating semiconductor and contact, each with two interfaces and its own orientation of the contact, which takes the strain. The learned potential PET-MAD chose each cell's endings and arrangement. Our DFT code then relaxed all but the semiconductor's middle in r²SCAN (PAW, 480 eV). A barrier joins r²SCAN's Fermi level to the bulk's HSE06 band edges through the electrostatic potential in that middle, with spin–orbit coupling in the valence edge. It is the named face's, and the interface energy is the mean of that face's and the opposite one's. The interface energy is against the bulk semiconductor and the strained contact, whose strain energy is the learned potential's, at the chemical potentials given, which are in the middle of any range that is left free, and against the pure element for any added atoms. That with no reservoir has each cell at the potentials that favour it least, of those that the two crystals allow. A relaxation has settled once its forces are under 0.12 eV/Å and the next step promises under 0.03 eV, or once they are under 0.35 eV/Å and two steps have gained under 0.03 eV.", "check_against_measurements": {"summary": "This method failed its comparison with measurements on such contacts. Against 8 published barriers of cleanly laid or reacted contacts on bare 6H-SiC, it was 0.39 eV off (root mean square), and 0.18 eV too high on average. Seven more, on oxygen-covered 3C-SiC, were 0.71 eV too low. Over all 15, the difference between two contacts was 0.51 eV off, which is worse than the 0.41 eV of predicting none, and had the right sign in only 12 of 23 pairs that differ by 0.2 eV or more. Most compounds, and interface energies, are unchecked. The calculated gaps are 0.11 to 0.14 eV under the measured ones in Hara's thesis (Kyoto University). So these values are this method's, and aren't known to be a real contact's.", "properties": {}}, "notes": ["on this polar face the barrier is rough, as the potential's slope in the semiconductor's middle is followed in a straight line to the face", "every interface is clean and at 0 K; the search lets the outer 3 to 4 Å of each crystal mix, which for a reactive metal can take up most or all of the contact, as that may be only 11 Å thick", "the search is short and can miss the lowest arrangement, and the barriers have no image lowering or band bending", "the k-mesh is shifted to leave out the zone's centre, so states at a band's very edge aren't sampled; a negative barrier means that the Fermi level lies in the band, and its size is rough", "VASP supplied the band edges' small steps from the k-mesh to the true extrema, and the spin–orbit shift", "the search could add or remove outer atoms, so the element that meets the contact needn't be the one that usually ends this face"], "electron_barrier_eV": 2.11, "hole_barrier_eV": 0.8, "hse06_band_gap_eV": 2.91, "interface_energy_J_per_m2": 1.7, "interface_energy_with_no_reservoir_J_per_m2": 2.06, "values_are": "means over the cells", "cells_without_a_result": 0, "barrier_standard_error_eV": 0.16, "barrier_standard_error_is": "from the 0.27 eV by which such a contact's cells usually scatter", "chemical_potentials_against_the_elements_eV": {"Si": -0.36, "C": -0.36, "Y": -1.0, "Ge": -1.0}, "cells": [{"contact_face": "(001)", "contact_strains_percent": [-0.6, -4.3], "area_angstrom2": 65.6, "formula": "C64Ge22Si69Y24", "electron_barrier_eV": 2.3, "hole_barrier_eV": 0.61, "interface_energy_J_per_m2": 1.83, "rough_electron_barrier_at_the_opposite_face_eV": 0.8, "k_mesh": [4, 4, 1], "largest_force_eV_per_angstrom": 0.038, "relaxation_settled": true, "thickest_mixed_layer_angstrom": 0.0, "contact_atoms": 46, "contact_atoms_over_3.6_angstrom_from_the_semiconductors": 32, "structure_from_the_learned_potential": {"lattice_angstrom": [[6.153, 5.329, 0.0], [-6.153, 5.329, 0.0], [-2.06, 1.559, 37.902]], "species": ["Ge", "Ge", "Y", "Y", "Ge", "Y", "Y", "Y", "Y", "Ge", "Ge", "Ge", "Ge", "Si", "Si", "Si", "Si", "Si", "Si", "Si", "Si", "C", "C", "C", "C", "C", "C", "C", "C", "Si", "Si", "Si", "Si", "Si", "Si", "Si", "Si", "C", "C", "C", "C", "C", "C", "C", "C", "Si", "Si", "Si", "Si", "Si", "Si", "Si", "Si", "C", "C", "C", "C", "C", "C", "C", "C", "Si", "Si", "Si", "Si", "Si", "Si", "Si", "Si", "C", "C", "C", "C", "C", "C", "C", "C", "Si", "Si", "Si", "Si", "Si", "Si", "Si", "Si", "C", "C", "C", "C", "C", "C", "C", "C", "Si", "Si", "Si", "Si", "Si", "Si", "Si", "Si", "C", "C", "C", "C", "C", "C", "C", "C", "Si", "Si", "Si", "Si", "Si", "Si", "Si", "Si", "C", "C", "C", "C", "C", "C", "C", "C", "Si", "Si", "Si", "Si", "Si", "Si", "Si", "Si", "C", "C", "C", "C", "C", "C", "C", "C", "Si", "Si", "Si", "Si", "Si", "Y", "Y", "Y", "Y", "Y", "Y", "Ge", "Ge", "Ge", "Y", "Y", "Y", "Ge", "Ge", "Ge", "Y", "Y", "Y", "Ge", "Ge", "Ge", "Y", "Y", "Y", "Ge", "Ge", "Ge", "Y", "Y", "Y", "Ge", "Ge", "Ge"], "cartesian_positions_angstrom": [[-2.495, 8.378, -15.188], [-0.577, 3.048, -15.19], [-0.54, 6.006, -15.235], [3.63, 6.007, -15.233], [1.541, 8.33, -15.091], [-4.61, 5.967, -15.111], [1.54, 3.66, -13.276], [-0.417, 8.881, -12.934], [-2.656, 3.556, -12.934], [-2.778, 6.636, -12.904], [-0.294, 1.303, -12.902], [-0.373, 5.737, -12.418], [3.45, 5.736, -12.418], [-4.614, 4.442, -10.592], [1.538, 4.455, -10.423], [-3.062, 7.106, -10.401], [-0.016, 1.776, -10.402], [-0.022, 7.035, -10.343], [3.099, 7.036, -10.343], [4.535, 4.516, -10.355], [-1.46, 4.516, -10.35], [-3.054, 3.555, -9.911], [-0.023, 8.884, -9.916], [-4.615, 6.201, -9.841], [0.014, 3.547, -9.752], [3.062, 3.548, -9.751], [1.538, 6.219, -9.72], [4.643, 6.24, -9.663], [-1.567, 6.241, -9.662], [-0.008, 8.89, -7.923], [-4.614, 6.211, -7.909], [-3.07, 3.56, -7.921], [3.07, 3.551, -7.859], [0.007, 3.552, -7.859], [1.539, 6.213, -7.844], [4.625, 6.226, -7.812], [-1.547, 6.226, -7.811], [1.538, 8.011, -7.297], [-3.09, 5.32, -7.266], [0.014, 10.649, -7.266], [1.538, 2.65, -7.256], [-1.545, 2.681, -7.25], [-1.531, 8.011, -7.249], [0.001, 5.327, -7.235], [3.077, 5.326, -7.235], [-3.083, 5.325, -5.355], [-1.532, 8.002, -5.347], [-1.542, 2.673, -5.347], [0.003, 5.327, -5.34], [1.54, 8.002, -5.367], [0.009, -0.005, -5.355], [1.54, 2.658, -5.351], [3.076, 5.327, -5.34], [-4.614, 6.214, -4.724], [3.076, 3.55, -4.722], [-3.08, 3.554, -4.725], [-1.542, 6.217, -4.73], [0.006, 8.883, -4.725], [4.62, 6.217, -4.73], [0.002, 3.55, -4.722], [1.539, 6.226, -4.727], [-4.615, 6.217, -2.831], [3.077, 3.553, -2.831], [-3.077, 3.553, -2.831], [-1.538, 6.217, -2.831], [0.0, 8.882, -2.831], [4.615, 6.217, -2.831], [0.0, 3.553, -2.831], [1.538, 6.217, -2.831], [0.0, 1.776, -2.204], [1.538, 4.441, -2.204], [-4.615, 4.441, -2.204], [-3.077, 7.105, -2.204], [4.615, 4.441, -2.204], [3.077, 7.105, -2.204], [-1.538, 4.441, -2.204], [0.0, 7.105, -2.204], [0.0, 1.776, -0.317], [1.538, 4.441, -0.317], [-4.615, 4.441, -0.317], [-3.077, 7.105, -0.317], [4.615, 4.441, -0.317], [3.077, 7.105, -0.317], [-1.538, 4.441, -0.317], [0.0, 7.105, -0.317], [-3.077, 5.329, 0.307], [-1.538, 7.993, 0.307], [-1.538, 2.664, 0.307], [0.0, 5.329, 0.307], [1.538, 7.993, 0.307], [0.0, 0.0, 0.307], [1.538, 2.664, 0.307], [3.077, 5.329, 0.307], [-3.077, 5.329, 2.2], [-1.538, 7.993, 2.2], [-1.538, 2.664, 2.2], [0.0, 5.329, 2.2], [1.538, 7.993, 2.2], [0.0, 0.0, 2.2], [1.538, 2.664, 2.2], [3.077, 5.329, 2.2], [0.0, 1.776, 2.831], [1.538, 4.441, 2.831], [-4.615, 4.441, 2.831], [-3.077, 7.105, 2.831], [4.615, 4.441, 2.831], [3.077, 7.105, 2.831], [-1.538, 4.441, 2.831], [0.0, 7.105, 2.831], [-0.001, 1.771, 4.725], [1.538, 4.442, 4.717], [-4.615, 4.432, 4.735], [-3.075, 7.1, 4.724], [4.622, 4.438, 4.725], [3.08, 7.108, 4.73], [-1.546, 4.437, 4.726], [-0.003, 7.108, 4.73], [-4.615, 6.212, 5.361], [3.078, 3.552, 5.324], [-3.078, 3.555, 5.363], [-1.542, 6.209, 5.357], [0.0, 8.884, 5.362], [4.619, 6.21, 5.358], [-0.002, 3.551, 5.325], [1.538, 6.216, 5.332], [3.109, 3.542, 7.21], [-0.034, 3.542, 7.213], [1.537, 6.256, 7.228], [-4.615, 6.22, 7.262], [-1.542, 6.243, 7.267], [4.617, 6.243, 7.269], [-3.082, 3.51, 7.296], [0.004, 8.839, 7.295], [1.538, 2.685, 7.811], [0.003, 5.327, 7.819], [3.072, 5.327, 7.82], [-1.549, 7.992, 7.86], [-1.531, 2.663, 7.863], [1.537, 7.983, 7.887], [-3.081, 5.326, 7.893], [-6.149, 5.325, 7.891], [1.541, 3.035, 9.684], [0.288, 5.19, 9.686], [2.792, 5.188, 9.687], [0.14, 10.493, 9.776], [-3.21, 5.165, 9.778], [-1.91, 7.929, 10.233], [-1.157, 2.598, 10.242], [1.543, 7.878, 10.34], [-4.615, 5.582, 12.256], [3.64, 5.428, 12.498], [-0.566, 5.431, 12.493], [1.535, 3.249, 12.436], [-0.413, 8.404, 12.653], [-2.662, 3.074, 12.656], [-0.499, 2.47, 14.536], [-2.577, 7.798, 14.533], [1.538, 7.773, 14.653], [-0.45, 10.203, 14.478], [-2.632, 4.877, 14.473], [1.532, 4.83, 14.54], [-0.541, 5.352, 16.611], [3.611, 5.353, 16.602], [-4.614, 5.365, 16.611], [-0.526, 8.3, 16.685], [-2.557, 2.978, 16.686], [1.54, 3.003, 16.645], [-0.506, 2.345, 18.665], [-2.574, 7.666, 18.686], [1.538, 7.662, 18.688], [-0.514, 10.049, 18.613], [-2.578, 4.715, 18.644], [1.542, 4.722, 18.637], [-0.515, 5.244, 20.732], [3.628, 5.251, 20.709], [-4.659, 5.251, 20.708], [-0.517, 8.196, 20.743], [-2.538, 2.873, 20.74], [1.51, 2.877, 20.736]]}, "structure_relaxed_in_r2scan": {"lattice_angstrom": [[6.153, 5.329, 0.0], [-6.153, 5.329, 0.0], [-2.049, 1.314, 37.959]], "species": ["Ge", "Ge", "Y", "Y", "Ge", "Y", "Y", "Y", "Y", "Ge", "Ge", "Ge", "Ge", "Si", "Si", "Si", "Si", "Si", "Si", "Si", "Si", "C", "C", "C", "C", "C", "C", "C", "C", "Si", "Si", "Si", "Si", "Si", "Si", "Si", "Si", "C", "C", "C", "C", "C", "C", "C", "C", "Si", "Si", "Si", "Si", "Si", "Si", "Si", "Si", "C", "C", "C", "C", "C", "C", "C", "C", "Si", "Si", "Si", "Si", "Si", "Si", "Si", "Si", "C", "C", "C", "C", "C", "C", "C", "C", "Si", "Si", "Si", "Si", "Si", "Si", "Si", "Si", "C", "C", "C", "C", "C", "C", "C", "C", "Si", "Si", "Si", "Si", "Si", "Si", "Si", "Si", "C", "C", "C", "C", "C", "C", "C", "C", "Si", "Si", "Si", "Si", "Si", "Si", "Si", "Si", "C", "C", "C", "C", "C", "C", "C", "C", "Si", "Si", "Si", "Si", "Si", "Si", "Si", "Si", "C", "C", "C", "C", "C", "C", "C", "C", "Si", "Si", "Si", "Si", "Si", "Y", "Y", "Y", "Y", "Y", "Y", "Ge", "Ge", "Ge", "Y", "Y", "Y", "Ge", "Ge", "Ge", "Y", "Y", "Y", "Ge", "Ge", "Ge", "Y", "Y", "Y", "Ge", "Ge", "Ge", "Y", "Y", "Y", "Ge", "Ge", "Ge"], "cartesian_positions_angstrom": [[-2.499, 8.522, -15.226], [-0.582, 3.195, -15.227], [-0.548, 6.12, -15.253], [3.616, 6.125, -15.255], [1.536, 8.486, -15.136], [-4.617, 6.098, -15.151], [1.537, 3.661, -13.277], [-0.39, 8.848, -12.907], [-2.688, 3.517, -12.904], [-2.804, 6.562, -12.85], [-0.269, 1.233, -12.849], [-0.374, 5.746, -12.454], [3.452, 5.745, -12.456], [-4.615, 4.435, -10.607], [1.539, 4.445, -10.42], [-3.058, 7.085, -10.394], [-0.017, 1.756, -10.394], [-0.01, 7.027, -10.349], [3.088, 7.027, -10.348], [4.535, 4.507, -10.358], [-1.456, 4.506, -10.357], [-3.048, 3.545, -9.91], [-0.027, 8.874, -9.91], [-4.614, 6.196, -9.823], [0.011, 3.534, -9.752], [3.068, 3.534, -9.753], [1.539, 6.204, -9.712], [4.634, 6.231, -9.661], [-1.556, 6.23, -9.661], [-0.012, 8.88, -7.922], [-4.614, 6.201, -7.907], [-3.064, 3.551, -7.922], [3.072, 3.542, -7.861], [0.005, 3.542, -7.861], [1.539, 6.206, -7.847], [4.623, 6.219, -7.814], [-1.545, 6.219, -7.814], [1.539, 8.004, -7.296], [-3.086, 5.312, -7.262], [0.01, 10.641, -7.262], [1.539, 2.645, -7.252], [-1.543, 2.672, -7.241], [-1.533, 8.001, -7.241], [0.001, 5.319, -7.233], [3.077, 5.32, -7.233], [-3.084, 5.319, -5.355], [-1.534, 7.998, -5.346], [-1.543, 2.669, -5.346], [0.002, 5.323, -5.342], [1.539, 8.0, -5.367], [0.007, -0.01, -5.355], [1.539, 2.654, -5.351], [3.076, 5.323, -5.342], [-4.615, 6.211, -4.726], [3.075, 3.548, -4.722], [-3.08, 3.55, -4.725], [-1.542, 6.214, -4.73], [0.004, 8.879, -4.725], [4.619, 6.215, -4.73], [0.002, 3.547, -4.722], [1.538, 6.222, -4.73], [-4.615, 6.217, -2.831], [3.077, 3.553, -2.831], [-3.077, 3.553, -2.831], [-1.538, 6.217, -2.831], [0.0, 8.882, -2.831], [4.615, 6.217, -2.831], [0.0, 3.553, -2.831], [1.538, 6.217, -2.831], [0.0, 1.776, -2.204], [1.538, 4.441, -2.204], [-4.615, 4.441, -2.204], [-3.077, 7.105, -2.204], [4.615, 4.441, -2.204], [3.077, 7.105, -2.204], [-1.538, 4.441, -2.204], [0.0, 7.105, -2.204], [0.0, 1.776, -0.317], [1.538, 4.441, -0.317], [-4.615, 4.441, -0.317], [-3.077, 7.105, -0.317], [4.615, 4.441, -0.317], [3.077, 7.105, -0.317], [-1.538, 4.441, -0.317], [0.0, 7.105, -0.317], [-3.077, 5.329, 0.307], [-1.538, 7.993, 0.307], [-1.538, 2.664, 0.307], [0.0, 5.329, 0.307], [1.538, 7.993, 0.307], [0.0, 0.0, 0.307], [1.538, 2.664, 0.307], [3.077, 5.329, 0.307], [-3.077, 5.329, 2.2], [-1.538, 7.993, 2.2], [-1.538, 2.664, 2.2], [0.0, 5.329, 2.2], [1.538, 7.993, 2.2], [0.0, 0.0, 2.2], [1.538, 2.664, 2.2], [3.077, 5.329, 2.2], [0.0, 1.776, 2.831], [1.538, 4.441, 2.831], [-4.615, 4.441, 2.831], [-3.077, 7.105, 2.831], [4.615, 4.441, 2.831], [3.077, 7.105, 2.831], [-1.538, 4.441, 2.831], [0.0, 7.105, 2.831], [-0.002, 1.779, 4.726], [1.539, 4.45, 4.716], [-4.615, 4.438, 4.736], [-3.074, 7.108, 4.726], [4.625, 4.447, 4.725], [3.082, 7.118, 4.728], [-1.548, 4.447, 4.726], [-0.004, 7.118, 4.727], [-4.615, 6.221, 5.362], [3.08, 3.561, 5.321], [-3.076, 3.563, 5.36], [-1.543, 6.22, 5.358], [0.0, 8.892, 5.36], [4.62, 6.22, 5.358], [-0.003, 3.561, 5.321], [1.539, 6.226, 5.322], [3.12, 3.556, 7.201], [-0.042, 3.555, 7.201], [1.539, 6.27, 7.204], [-4.614, 6.235, 7.262], [-1.54, 6.26, 7.267], [4.619, 6.26, 7.268], [-3.081, 3.527, 7.287], [0.007, 8.856, 7.286], [1.54, 2.7, 7.804], [0.008, 5.342, 7.804], [3.07, 5.342, 7.804], [-1.54, 8.01, 7.878], [-1.534, 2.68, 7.879], [1.539, 7.992, 7.877], [-3.077, 5.339, 7.892], [-6.15, 5.338, 7.89], [1.535, 3.127, 9.636], [0.267, 5.216, 9.662], [2.812, 5.216, 9.662], [0.121, 10.532, 9.78], [-3.196, 5.193, 9.783], [-1.961, 7.902, 10.26], [-1.126, 2.576, 10.267], [1.534, 7.919, 10.293], [-4.624, 5.56, 12.2], [3.625, 5.41, 12.458], [-0.562, 5.411, 12.458], [1.533, 3.241, 12.401], [-0.423, 8.386, 12.648], [-2.663, 3.059, 12.652], [-0.51, 2.467, 14.53], [-2.574, 7.796, 14.524], [1.532, 7.781, 14.625], [-0.437, 10.237, 14.431], [-2.651, 4.892, 14.437], [1.534, 4.823, 14.508], [-0.542, 5.307, 16.586], [3.613, 5.303, 16.577], [-4.618, 5.318, 16.595], [-0.534, 8.237, 16.705], [-2.554, 2.914, 16.706], [1.535, 2.928, 16.654], [-0.508, 2.31, 18.682], [-2.577, 7.622, 18.698], [1.538, 7.628, 18.705], [-0.511, 10.011, 18.604], [-2.576, 4.695, 18.61], [1.545, 4.724, 18.59], [-0.508, 5.132, 20.718], [3.614, 5.141, 20.711], [-4.651, 5.143, 20.711], [-0.52, 8.065, 20.799], [-2.533, 2.755, 20.791], [1.511, 2.754, 20.782]]}}, {"contact_face": "(111)", "contact_strains_percent": [5.6, -4.2], "area_angstrom2": 65.6, "formula": "C72Ge18Si73Y20", "electron_barrier_eV": 2.1, "hole_barrier_eV": 0.81, "interface_energy_J_per_m2": 1.69, "rough_electron_barrier_at_the_opposite_face_eV": 1.16, "k_mesh": [4, 4, 1], "largest_force_eV_per_angstrom": 0.056, "relaxation_settled": true, "thickest_mixed_layer_angstrom": 0.2, "contact_atoms": 38, "contact_atoms_over_3.6_angstrom_from_the_semiconductors": 24, "structure_from_the_learned_potential": {"lattice_angstrom": [[-3.077, 5.329, 0.0], [-7.692, -7.993, 0.0], [-3.151, -1.372, 37.015]], "species": ["Y", "Y", "Ge", "Ge", "Ge", "Y", "Ge", "Y", "Y", "Y", "Ge", "Ge", "Si", "Si", "Si", "Si", "Si", "Si", "Si", "Si", "C", "C", "C", "C", "C", "C", "C", "C", "Si", "Si", "Si", "Si", "Si", "Si", "Si", "Si", "C", "C", "C", "C", "C", "C", "C", "C", "Si", "Si", "Si", "Si", "Si", "Si", "Si", "Si", "C", "C", "C", "C", "C", "C", "C", "C", "Si", "Si", "Si", "Si", "Si", "Si", "Si", "Si", "C", "C", "C", "C", "C", "C", "C", "C", "Si", "Si", "Si", "Si", "Si", "Si", "Si", "Si", "C", "C", "C", "C", "C", "C", "C", "C", "Si", "Si", "Si", "Si", "Si", "Si", "Si", "Si", "C", "C", "C", "C", "C", "C", "C", "C", "Si", "Si", "Si", "Si", "Si", "Si", "Si", "Si", "C", "C", "C", "C", "C", "C", "C", "C", "Si", "Si", "Si", "Si", "Si", "Si", "Si", "Si", "C", "C", "C", "C", "C", "C", "C", "C", "Si", "Si", "Si", "Si", "Si", "Si", "Si", "Si", "C", "C", "C", "C", "C", "C", "C", "C", "Y", "Si", "Y", "Y", "Y", "Ge", "Ge", "Ge", "Ge", "Y", "Y", "Y", "Y", "Ge", "Ge", "Ge", "Ge", "Y", "Y", "Y", "Y", "Ge", "Ge", "Ge", "Ge", "Y", "Y"], "cartesian_positions_angstrom": [[-7.425, -5.801, -15.566], [-3.644, -1.792, -15.55], [-9.453, -3.429, -15.515], [-5.649, 0.645, -15.501], [-6.0, -1.196, -13.732], [-1.105, -0.318, -13.366], [-2.156, 2.695, -13.319], [-4.872, -4.346, -12.99], [-8.272, -2.775, -12.906], [-4.604, 1.315, -12.794], [-7.358, -5.841, -12.713], [-3.723, -1.513, -12.628], [-6.236, -3.496, -10.454], [-7.725, -0.888, -10.44], [-2.992, 1.786, -10.408], [-6.189, 1.792, -10.404], [-1.525, -0.965, -10.405], [-4.557, -0.942, -10.381], [-7.674, -6.192, -10.364], [-9.271, -3.554, -10.334], [-4.592, 0.879, -9.866], [-4.671, -4.418, -9.844], [-6.155, -1.733, -9.795], [-1.503, 0.852, -9.784], [-7.714, -4.424, -9.73], [-9.231, -1.762, -9.729], [-3.071, 3.523, -9.718], [-3.054, -1.801, -9.686], [-4.636, -4.428, -7.904], [-4.607, 0.894, -7.905], [-6.158, -1.762, -7.89], [-1.525, 0.877, -7.874], [-7.697, -4.432, -7.853], [-9.23, -1.772, -7.849], [-3.072, 3.539, -7.843], [-3.072, -1.784, -7.834], [-6.157, 0.019, -7.291], [-3.077, 0.005, -7.26], [-6.152, -5.321, -7.249], [-4.628, -2.662, -7.259], [-7.687, -2.652, -7.247], [-9.223, -5.341, -7.241], [-3.072, 5.321, -7.239], [-4.61, 2.65, -7.24], [-7.688, -2.659, -5.35], [-6.154, 0.007, -5.367], [-4.612, 2.657, -5.345], [-6.149, -5.325, -5.35], [-4.62, -2.664, -5.356], [-3.077, 0.004, -5.353], [-9.225, -5.333, -5.345], [0.002, -0.002, -5.344], [-9.229, -1.774, -4.721], [-4.612, -4.438, -4.725], [-3.077, -1.777, -4.729], [-7.689, -4.438, -4.721], [-6.152, -1.769, -4.727], [-4.616, 0.884, -4.722], [-3.075, 3.548, -4.72], [-1.538, 0.885, -4.719], [-9.23, -1.776, -2.831], [-4.615, -4.441, -2.831], [-3.077, -1.776, -2.831], [-7.692, -4.441, -2.831], [-6.153, -1.776, -2.831], [-4.615, 0.888, -2.831], [-3.077, 3.553, -2.831], [-1.538, 0.888, -2.831], [-7.692, -6.217, -2.204], [-6.153, -3.553, -2.204], [-4.615, -0.888, -2.204], [-9.23, -3.553, -2.204], [-7.692, -0.888, -2.204], [-6.153, 1.776, -2.204], [-1.538, -0.888, -2.204], [-3.077, 1.776, -2.204], [-7.692, -6.217, -0.317], [-6.153, -3.553, -0.317], [-4.615, -0.888, -0.317], [-9.23, -3.553, -0.317], [-7.692, -0.888, -0.317], [-6.153, 1.776, -0.317], [-1.538, -0.888, -0.317], [-3.077, 1.776, -0.317], [-7.692, -2.664, 0.307], [-6.153, 0.0, 0.307], [-4.615, 2.664, 0.307], [-6.153, -5.329, 0.307], [-4.615, -2.664, 0.307], [-3.077, 0.0, 0.307], [-9.23, -5.329, 0.307], [0.0, 0.0, 0.307], [-7.692, -2.664, 2.2], [-6.153, 0.0, 2.2], [-4.615, 2.664, 2.2], [-6.153, -5.329, 2.2], [-4.615, -2.664, 2.2], [-3.077, 0.0, 2.2], [-9.23, -5.329, 2.2], [0.0, 0.0, 2.2], [-7.692, -6.217, 2.831], [-6.153, -3.553, 2.831], [-4.615, -0.888, 2.831], [-9.23, -3.553, 2.831], [-7.692, -0.888, 2.831], [-6.153, 1.776, 2.831], [-1.538, -0.888, 2.831], [-3.077, 1.776, 2.831], [-7.692, -6.218, 4.72], [-6.152, -3.552, 4.732], [-4.617, -0.892, 4.724], [-9.227, -3.555, 4.724], [-7.689, -0.888, 4.727], [-6.156, 1.772, 4.724], [-1.537, -0.891, 4.723], [-3.08, 1.772, 4.723], [-9.232, -1.775, 5.339], [-4.613, -4.442, 5.356], [-3.076, -1.78, 5.342], [-7.69, -4.448, 5.349], [-6.152, -1.773, 5.358], [-4.62, 0.883, 5.349], [-3.074, 3.547, 5.343], [-1.54, 0.887, 5.343], [-3.077, -1.786, 7.234], [-9.233, -1.774, 7.231], [-3.068, 3.54, 7.236], [-1.539, 0.892, 7.239], [-4.634, 0.88, 7.248], [-7.689, -4.456, 7.252], [-4.608, -4.441, 7.261], [-6.153, -1.767, 7.266], [-7.703, -2.673, 7.811], [-3.082, -0.005, 7.834], [-3.078, 5.319, 7.832], [-4.615, 2.657, 7.841], [-4.609, -2.664, 7.86], [-6.137, -5.331, 7.872], [-1.54, 2.656, 7.877], [-6.162, 0.01, 7.909], [-7.741, -2.664, 9.698], [-3.08, -0.027, 9.718], [-0.007, -0.007, 9.73], [-4.613, 2.639, 9.74], [-4.625, -2.62, 9.78], [-6.123, -5.338, 9.807], [-9.184, -5.356, 9.821], [-6.167, -0.028, 9.886], [-6.208, -1.815, 10.328], [-7.667, -4.443, 10.36], [-3.072, 3.537, 10.352], [-1.513, 0.858, 10.394], [-9.239, -1.799, 10.369], [-3.045, -1.769, 10.411], [-4.602, 0.886, 10.454], [-4.622, -4.374, 10.519], [-6.489, -3.361, 12.127], [-3.446, 3.519, 12.214], [-6.093, 1.974, 12.326], [-2.805, 0.452, 12.394], [-7.116, -6.994, 12.551], [-8.968, -4.859, 13.265], [-5.152, -1.019, 13.288], [-5.351, -2.875, 14.954], [-1.607, 1.247, 15.038], [-3.64, 3.656, 15.048], [-7.371, -0.421, 15.125], [-3.975, -0.179, 15.847], [-7.819, -4.135, 15.796], [-9.86, -1.709, 15.813], [-6.019, 2.216, 15.9], [-10.274, -3.612, 17.737], [-6.394, 0.348, 17.82], [-5.345, -2.593, 17.982], [-1.509, 1.431, 17.98], [-5.0, 3.026, 18.57], [-8.847, -0.965, 18.549], [-7.79, -3.899, 18.756], [-3.929, 0.083, 18.773], [-8.183, -5.796, 20.682], [-4.333, -1.84, 20.684], [-6.338, 0.592, 20.817], [-10.235, -3.39, 20.7]]}, "structure_relaxed_in_r2scan": {"lattice_angstrom": [[-3.077, 5.329, 0.0], [-7.692, -7.993, 0.0], [-3.277, -1.19, 36.991]], "species": ["Y", "Y", "Ge", "Ge", "Ge", "Y", "Ge", "Y", "Y", "Y", "Ge", "Ge", "Si", "Si", "Si", "Si", "Si", "Si", "Si", "Si", "C", "C", "C", "C", "C", "C", "C", "C", "Si", "Si", "Si", "Si", "Si", "Si", "Si", "Si", "C", "C", "C", "C", "C", "C", "C", "C", "Si", "Si", "Si", "Si", "Si", "Si", "Si", "Si", "C", "C", "C", "C", "C", "C", "C", "C", "Si", "Si", "Si", "Si", "Si", "Si", "Si", "Si", "C", "C", "C", "C", "C", "C", "C", "C", "Si", "Si", "Si", "Si", "Si", "Si", "Si", "Si", "C", "C", "C", "C", "C", "C", "C", "C", "Si", "Si", "Si", "Si", "Si", "Si", "Si", "Si", "C", "C", "C", "C", "C", "C", "C", "C", "Si", "Si", "Si", "Si", "Si", "Si", "Si", "Si", "C", "C", "C", "C", "C", "C", "C", "C", "Si", "Si", "Si", "Si", "Si", "Si", "Si", "Si", "C", "C", "C", "C", "C", "C", "C", "C", "Si", "Si", "Si", "Si", "Si", "Si", "Si", "Si", "C", "C", "C", "C", "C", "C", "C", "C", "Y", "Si", "Y", "Y", "Y", "Ge", "Ge", "Ge", "Ge", "Y", "Y", "Y", "Y", "Ge", "Ge", "Ge", "Ge", "Y", "Y", "Y", "Y", "Ge", "Ge", "Ge", "Ge", "Y", "Y"], "cartesian_positions_angstrom": [[-7.418, -5.864, -15.55], [-3.625, -1.841, -15.549], [-9.428, -3.42, -15.532], [-5.631, 0.628, -15.486], [-6.0, -1.192, -13.703], [-1.036, -0.404, -13.346], [-2.182, 2.566, -13.118], [-4.899, -4.361, -13.024], [-8.264, -2.825, -12.941], [-4.639, 1.278, -12.74], [-7.382, -5.868, -12.705], [-3.698, -1.512, -12.677], [-6.245, -3.507, -10.486], [-7.732, -0.899, -10.466], [-2.982, 1.816, -10.393], [-6.214, 1.796, -10.391], [-1.531, -0.944, -10.452], [-4.569, -0.954, -10.393], [-7.676, -6.183, -10.331], [-9.278, -3.526, -10.35], [-4.592, 0.891, -9.906], [-4.671, -4.431, -9.841], [-6.16, -1.742, -9.799], [-1.511, 0.868, -9.773], [-7.723, -4.416, -9.722], [-9.244, -1.748, -9.708], [-3.077, 3.542, -9.716], [-3.061, -1.792, -9.698], [-4.637, -4.429, -7.906], [-4.604, 0.901, -7.912], [-6.158, -1.76, -7.9], [-1.526, 0.886, -7.872], [-7.698, -4.422, -7.852], [-9.232, -1.761, -7.841], [-3.07, 3.552, -7.848], [-3.071, -1.778, -7.847], [-6.152, 0.023, -7.295], [-3.077, 0.009, -7.263], [-6.153, -5.31, -7.239], [-4.624, -2.658, -7.262], [-7.686, -2.644, -7.242], [-9.224, -5.33, -7.233], [-3.074, 5.329, -7.232], [-4.609, 2.658, -7.247], [-7.688, -2.655, -5.35], [-6.152, 0.01, -5.37], [-4.612, 2.659, -5.35], [-6.15, -5.32, -5.347], [-4.619, -2.663, -5.361], [-3.078, 0.007, -5.356], [-9.226, -5.329, -5.344], [0.0, 0.002, -5.343], [-9.23, -1.771, -4.72], [-4.611, -4.436, -4.726], [-3.077, -1.775, -4.732], [-7.69, -4.434, -4.719], [-6.151, -1.767, -4.729], [-4.617, 0.887, -4.725], [-3.077, 3.552, -4.719], [-1.54, 0.888, -4.719], [-9.23, -1.776, -2.831], [-4.615, -4.441, -2.831], [-3.077, -1.776, -2.831], [-7.692, -4.441, -2.831], [-6.153, -1.776, -2.831], [-4.615, 0.888, -2.831], [-3.077, 3.553, -2.831], [-1.538, 0.888, -2.831], [-7.692, -6.217, -2.204], [-6.153, -3.553, -2.204], [-4.615, -0.888, -2.204], [-9.23, -3.553, -2.204], [-7.692, -0.888, -2.204], [-6.153, 1.776, -2.204], [-1.538, -0.888, -2.204], [-3.077, 1.776, -2.204], [-7.692, -6.217, -0.317], [-6.153, -3.553, -0.317], [-4.615, -0.888, -0.317], [-9.23, -3.553, -0.317], [-7.692, -0.888, -0.317], [-6.153, 1.776, -0.317], [-1.538, -0.888, -0.317], [-3.077, 1.776, -0.317], [-7.692, -2.664, 0.307], [-6.153, 0.0, 0.307], [-4.615, 2.664, 0.307], [-6.153, -5.329, 0.307], [-4.615, -2.664, 0.307], [-3.077, 0.0, 0.307], [-9.23, -5.329, 0.307], [0.0, 0.0, 0.307], [-7.692, -2.664, 2.2], [-6.153, 0.0, 2.2], [-4.615, 2.664, 2.2], [-6.153, -5.329, 2.2], [-4.615, -2.664, 2.2], [-3.077, 0.0, 2.2], [-9.23, -5.329, 2.2], [0.0, 0.0, 2.2], [-7.692, -6.217, 2.831], [-6.153, -3.553, 2.831], [-4.615, -0.888, 2.831], [-9.23, -3.553, 2.831], [-7.692, -0.888, 2.831], [-6.153, 1.776, 2.831], [-1.538, -0.888, 2.831], [-3.077, 1.776, 2.831], [-7.686, -6.221, 4.719], [-6.147, -3.555, 4.731], [-4.611, -0.892, 4.723], [-9.221, -3.558, 4.723], [-7.684, -0.89, 4.725], [-6.149, 1.771, 4.722], [-1.531, -0.893, 4.722], [-3.072, 1.77, 4.722], [-9.223, -1.778, 5.338], [-4.604, -4.444, 5.353], [-3.069, -1.781, 5.342], [-7.683, -4.45, 5.348], [-6.144, -1.775, 5.357], [-4.611, 0.882, 5.349], [-3.067, 3.545, 5.34], [-1.531, 0.884, 5.342], [-3.065, -1.79, 7.231], [-9.216, -1.781, 7.227], [-3.056, 3.535, 7.231], [-1.525, 0.886, 7.232], [-4.618, 0.878, 7.244], [-7.677, -4.46, 7.247], [-4.594, -4.447, 7.254], [-6.142, -1.774, 7.261], [-7.683, -2.681, 7.823], [-3.066, -0.007, 7.84], [-3.063, 5.314, 7.828], [-4.601, 2.654, 7.845], [-4.596, -2.67, 7.862], [-6.122, -5.334, 7.864], [-1.526, 2.65, 7.878], [-6.144, 0.004, 7.911], [-7.726, -2.67, 9.706], [-3.056, -0.035, 9.71], [0.016, -0.02, 9.713], [-4.598, 2.643, 9.737], [-4.605, -2.629, 9.772], [-6.108, -5.36, 9.781], [-9.182, -5.369, 9.81], [-6.15, -0.033, 9.864], [-6.182, -1.816, 10.34], [-7.659, -4.472, 10.361], [-3.062, 3.529, 10.357], [-1.49, 0.846, 10.408], [-9.22, -1.807, 10.357], [-3.037, -1.776, 10.42], [-4.578, 0.88, 10.46], [-4.61, -4.394, 10.519], [-6.432, -3.427, 12.065], [-3.444, 3.51, 12.218], [-6.086, 1.879, 12.259], [-2.822, 0.368, 12.377], [-7.191, -6.954, 12.447], [-8.988, -4.877, 13.291], [-5.218, -1.037, 13.316], [-5.376, -2.896, 14.964], [-1.652, 1.227, 15.024], [-3.65, 3.684, 15.024], [-7.392, -0.393, 15.154], [-4.001, -0.151, 15.875], [-7.87, -4.097, 15.804], [-9.876, -1.669, 15.797], [-6.048, 2.236, 15.893], [-10.364, -3.571, 17.734], [-6.474, 0.398, 17.839], [-5.39, -2.538, 17.98], [-1.574, 1.525, 17.966], [-5.07, 3.09, 18.564], [-8.929, -0.908, 18.562], [-7.839, -3.823, 18.755], [-3.989, 0.188, 18.765], [-8.29, -5.701, 20.701], [-4.468, -1.712, 20.676], [-6.426, 0.752, 20.851], [-10.312, -3.278, 20.686]]}}, {"contact_face": "(111)", "contact_strains_percent": [6.7, -5.2], "area_angstrom2": 65.6, "formula": "C72Ge18Si74Y20", "electron_barrier_eV": 1.94, "hole_barrier_eV": 0.96, "interface_energy_J_per_m2": 1.58, "rough_electron_barrier_at_the_opposite_face_eV": 1.03, "k_mesh": [4, 4, 1], "largest_force_eV_per_angstrom": 0.104, "relaxation_settled": true, "thickest_mixed_layer_angstrom": 0.1, "contact_atoms": 38, "contact_atoms_over_3.6_angstrom_from_the_semiconductors": 23, "structure_from_the_learned_potential": {"lattice_angstrom": [[-3.077, 5.329, 0.0], [-7.692, -7.993, 0.0], [-2.775, -3.014, 36.836]], "species": ["Y", "Y", "Ge", "Ge", "Ge", "Y", "Y", "Ge", "Y", "Y", "Ge", "Ge", "Si", "Si", "Si", "Si", "Si", "Si", "Si", "Si", "C", "C", "C", "C", "C", "C", "C", "C", "Si", "Si", "Si", "Si", "Si", "Si", "Si", "Si", "C", "C", "C", "C", "C", "C", "C", "C", "Si", "Si", "Si", "Si", "Si", "Si", "Si", "Si", "C", "C", "C", "C", "C", "C", "C", "C", "Si", "Si", "Si", "Si", "Si", "Si", "Si", "Si", "C", "C", "C", "C", "C", "C", "C", "C", "Si", "Si", "Si", "Si", "Si", "Si", "Si", "Si", "C", "C", "C", "C", "C", "C", "C", "C", "Si", "Si", "Si", "Si", "Si", "Si", "Si", "Si", "C", "C", "C", "C", "C", "C", "C", "C", "Si", "Si", "Si", "Si", "Si", "Si", "Si", "Si", "C", "C", "C", "C", "C", "C", "C", "C", "Si", "Si", "Si", "Si", "Si", "Si", "Si", "Si", "C", "C", "C", "C", "C", "C", "C", "C", "Si", "Si", "Si", "Si", "Si", "Si", "Si", "Si", "C", "C", "C", "C", "C", "C", "C", "C", "Si", "Si", "Y", "Y", "Y", "Y", "Ge", "Ge", "Ge", "Ge", "Y", "Y", "Y", "Y", "Ge", "Ge", "Ge", "Ge", "Y", "Y", "Y", "Y", "Ge", "Ge", "Ge", "Ge", "Y", "Y"], "cartesian_positions_angstrom": [[-7.175, -5.201, -15.513], [-4.914, 1.429, -15.473], [-7.412, 0.117, -15.403], [-2.036, 1.512, -15.385], [-0.305, 0.525, -13.708], [-2.816, -0.687, -13.248], [-8.113, -2.282, -13.208], [-5.565, -0.891, -12.985], [-2.603, 3.098, -12.789], [-4.762, -4.151, -12.731], [-5.113, 1.802, -12.638], [-7.341, -5.365, -12.579], [-1.519, -0.921, -10.469], [-7.718, -0.891, -10.427], [-4.652, -0.922, -10.423], [-9.195, -3.504, -10.418], [-6.262, -3.483, -10.388], [-3.086, 1.656, -10.384], [-7.692, -6.138, -10.339], [-6.074, 1.783, -10.341], [-4.628, -4.397, -9.885], [-3.056, 3.497, -9.862], [-1.496, 0.851, -9.791], [-3.069, -1.771, -9.78], [-9.253, -1.739, -9.742], [-6.189, -1.738, -9.729], [-4.608, 0.829, -9.707], [-7.718, -4.393, -9.662], [-3.064, 3.53, -7.911], [-4.626, -4.423, -7.906], [-3.074, -1.771, -7.878], [-1.524, 0.872, -7.879], [-9.231, -1.766, -7.856], [-6.166, -1.759, -7.852], [-4.612, 0.87, -7.839], [-7.699, -4.422, -7.819], [-3.069, 5.308, -7.267], [-4.618, -2.656, -7.268], [-4.609, 2.663, -7.271], [-6.146, -5.316, -7.251], [-1.54, 2.649, -7.251], [-3.064, -0.006, -7.246], [-6.171, 0.016, -7.25], [-7.697, -2.646, -7.225], [-7.693, -2.657, -5.338], [-6.16, 0.007, -5.349], [-4.611, 2.666, -5.359], [-6.148, -5.324, -5.349], [-4.614, -2.663, -5.356], [-3.071, -0.003, -5.349], [-9.233, -5.335, -5.35], [0.002, -0.008, -5.357], [-9.234, -1.774, -4.722], [-4.616, -4.436, -4.718], [-3.074, -1.779, -4.727], [-7.693, -4.441, -4.724], [-6.15, -1.772, -4.722], [-4.613, 0.888, -4.728], [-3.076, 3.549, -4.723], [-1.534, 0.884, -4.723], [-9.23, -1.776, -2.831], [-4.615, -4.441, -2.831], [-3.077, -1.776, -2.831], [-7.692, -4.441, -2.831], [-6.153, -1.776, -2.831], [-4.615, 0.888, -2.831], [-3.077, 3.553, -2.831], [-1.538, 0.888, -2.831], [-7.692, -6.217, -2.204], [-6.153, -3.553, -2.204], [-4.615, -0.888, -2.204], [-9.23, -3.553, -2.204], [-7.692, -0.888, -2.204], [-6.153, 1.776, -2.204], [-1.538, -0.888, -2.204], [-3.077, 1.776, -2.204], [-7.692, -6.217, -0.317], [-6.153, -3.553, -0.317], [-4.615, -0.888, -0.317], [-9.23, -3.553, -0.317], [-7.692, -0.888, -0.317], [-6.153, 1.776, -0.317], [-1.538, -0.888, -0.317], [-3.077, 1.776, -0.317], [-7.692, -2.664, 0.307], [-6.153, 0.0, 0.307], [-4.615, 2.664, 0.307], [-6.153, -5.329, 0.307], [-4.615, -2.664, 0.307], [-3.077, 0.0, 0.307], [-9.23, -5.329, 0.307], [0.0, 0.0, 0.307], [-7.692, -2.664, 2.2], [-6.153, 0.0, 2.2], [-4.615, 2.664, 2.2], [-6.153, -5.329, 2.2], [-4.615, -2.664, 2.2], [-3.077, 0.0, 2.2], [-9.23, -5.329, 2.2], [0.0, 0.0, 2.2], [-7.692, -6.217, 2.831], [-6.153, -3.553, 2.831], [-4.615, -0.888, 2.831], [-9.23, -3.553, 2.831], [-7.692, -0.888, 2.831], [-6.153, 1.776, 2.831], [-1.538, -0.888, 2.831], [-3.077, 1.776, 2.831], [-7.692, -6.215, 4.725], [-6.155, -3.556, 4.723], [-4.613, -0.893, 4.726], [-9.231, -3.551, 4.729], [-7.691, -0.892, 4.723], [-6.154, 1.771, 4.721], [-1.538, -0.889, 4.72], [-3.076, 1.778, 4.721], [-9.23, -1.772, 5.354], [-4.619, -4.446, 5.344], [-3.072, -1.784, 5.344], [-7.692, -4.439, 5.355], [-6.153, -1.783, 5.348], [-4.613, 0.888, 5.341], [-3.081, 3.554, 5.348], [-1.538, 0.887, 5.342], [-4.612, 0.885, 7.233], [-1.539, 0.886, 7.236], [-4.621, -4.451, 7.239], [-3.064, -1.8, 7.239], [-9.232, -1.759, 7.252], [-3.084, 3.553, 7.245], [-6.153, -1.787, 7.246], [-7.697, -4.436, 7.258], [-6.153, -0.009, 7.821], [-3.076, -0.022, 7.825], [-1.55, 2.666, 7.833], [-10.761, -2.657, 7.852], [-4.604, -2.679, 7.852], [-7.708, -2.653, 7.879], [-4.606, 2.651, 7.892], [-6.157, -5.319, 7.898], [-6.161, -0.018, 9.706], [-3.078, -0.039, 9.717], [-1.567, 2.654, 9.737], [-7.7, -7.988, 9.756], [-4.598, -2.677, 9.759], [-7.69, -2.703, 9.795], [-6.173, -5.251, 9.839], [-4.589, 2.668, 9.84], [-1.563, 0.89, 10.322], [-6.128, -1.803, 10.345], [-4.615, 0.836, 10.336], [-7.754, -4.443, 10.401], [-4.568, -4.454, 10.426], [-3.064, 3.596, 10.434], [-3.057, -1.788, 10.448], [-9.244, -1.721, 10.473], [-4.696, 0.319, 12.171], [-6.882, -6.886, 12.291], [-1.704, -0.384, 12.311], [-7.243, -1.088, 12.295], [-9.147, -4.552, 12.518], [-3.948, -2.984, 12.571], [-6.31, -4.578, 13.213], [-3.961, 2.225, 13.358], [-2.296, 1.216, 14.975], [-7.735, -0.006, 15.029], [-4.868, -0.068, 15.045], [-7.132, -6.768, 15.132], [-4.563, 3.648, 15.788], [-6.877, -3.037, 15.699], [-9.359, -4.411, 15.919], [-4.024, -2.963, 15.822], [-7.734, -5.342, 17.776], [-5.422, 1.309, 17.685], [-7.955, 0.026, 17.947], [-2.567, 1.344, 17.937], [-9.959, -2.979, 18.532], [-4.574, -1.638, 18.483], [-7.101, -2.926, 18.699], [-1.721, -1.618, 18.712], [-5.459, -3.924, 20.556], [-3.116, 2.687, 20.569], [-5.656, 1.392, 20.643], [-7.979, -5.21, 20.857]]}, "structure_relaxed_in_r2scan": {"lattice_angstrom": [[-3.077, 5.329, 0.0], [-7.692, -7.993, 0.0], [-2.774, -2.948, 36.806]], "species": ["Y", "Y", "Ge", "Ge", "Ge", "Y", "Y", "Ge", "Y", "Y", "Ge", "Ge", "Si", "Si", "Si", "Si", "Si", "Si", "Si", "Si", "C", "C", "C", "C", "C", "C", "C", "C", "Si", "Si", "Si", "Si", "Si", "Si", "Si", "Si", "C", "C", "C", "C", "C", "C", "C", "C", "Si", "Si", "Si", "Si", "Si", "Si", "Si", "Si", "C", "C", "C", "C", "C", "C", "C", "C", "Si", "Si", "Si", "Si", "Si", "Si", "Si", "Si", "C", "C", "C", "C", "C", "C", "C", "C", "Si", "Si", "Si", "Si", "Si", "Si", "Si", "Si", "C", "C", "C", "C", "C", "C", "C", "C", "Si", "Si", "Si", "Si", "Si", "Si", "Si", "Si", "C", "C", "C", "C", "C", "C", "C", "C", "Si", "Si", "Si", "Si", "Si", "Si", "Si", "Si", "C", "C", "C", "C", "C", "C", "C", "C", "Si", "Si", "Si", "Si", "Si", "Si", "Si", "Si", "C", "C", "C", "C", "C", "C", "C", "C", "Si", "Si", "Si", "Si", "Si", "Si", "Si", "Si", "C", "C", "C", "C", "C", "C", "C", "C", "Si", "Si", "Y", "Y", "Y", "Y", "Ge", "Ge", "Ge", "Ge", "Y", "Y", "Y", "Y", "Ge", "Ge", "Ge", "Ge", "Y", "Y", "Y", "Y", "Ge", "Ge", "Ge", "Ge", "Y", "Y"], "cartesian_positions_angstrom": [[-7.171, -5.233, -15.492], [-4.916, 1.403, -15.47], [-7.401, 0.012, -15.348], [-2.068, 1.525, -15.374], [-0.267, 0.487, -13.722], [-2.782, -0.733, -13.262], [-8.063, -2.325, -13.188], [-5.548, -0.878, -12.992], [-2.604, 3.112, -12.752], [-4.775, -4.175, -12.699], [-5.121, 1.774, -12.684], [-7.36, -5.401, -12.587], [-1.515, -0.903, -10.486], [-7.728, -0.902, -10.458], [-4.642, -0.91, -10.427], [-9.177, -3.482, -10.446], [-6.281, -3.47, -10.414], [-3.093, 1.661, -10.386], [-7.686, -6.132, -10.32], [-6.075, 1.79, -10.348], [-4.635, -4.396, -9.903], [-3.047, 3.511, -9.879], [-1.503, 0.867, -9.784], [-3.068, -1.773, -9.778], [-9.257, -1.732, -9.722], [-6.181, -1.729, -9.738], [-4.614, 0.836, -9.704], [-7.717, -4.39, -9.657], [-3.058, 3.535, -7.923], [-4.628, -4.422, -7.918], [-3.072, -1.771, -7.882], [-1.524, 0.877, -7.878], [-9.231, -1.761, -7.855], [-6.167, -1.754, -7.864], [-4.613, 0.872, -7.84], [-7.698, -4.414, -7.823], [-3.068, 5.31, -7.263], [-4.618, -2.654, -7.27], [-4.602, 2.667, -7.273], [-6.147, -5.308, -7.246], [-1.538, 2.656, -7.248], [-3.064, -0.004, -7.245], [-6.172, 0.021, -7.249], [-7.694, -2.639, -7.22], [-7.692, -2.653, -5.34], [-6.162, 0.01, -5.351], [-4.608, 2.669, -5.362], [-6.147, -5.319, -5.349], [-4.615, -2.662, -5.36], [-3.071, -0.002, -5.35], [-9.234, -5.332, -5.352], [0.003, -0.008, -5.357], [-9.235, -1.771, -4.723], [-4.617, -4.433, -4.718], [-3.075, -1.779, -4.729], [-7.694, -4.438, -4.725], [-6.15, -1.769, -4.723], [-4.614, 0.89, -4.731], [-3.076, 3.55, -4.721], [-1.535, 0.885, -4.725], [-9.23, -1.776, -2.831], [-4.615, -4.441, -2.831], [-3.077, -1.776, -2.831], [-7.692, -4.441, -2.831], [-6.153, -1.776, -2.831], [-4.615, 0.888, -2.831], [-3.077, 3.553, -2.831], [-1.538, 0.888, -2.831], [-7.692, -6.217, -2.204], [-6.153, -3.553, -2.204], [-4.615, -0.888, -2.204], [-9.23, -3.553, -2.204], [-7.692, -0.888, -2.204], [-6.153, 1.776, -2.204], [-1.538, -0.888, -2.204], [-3.077, 1.776, -2.204], [-7.692, -6.217, -0.317], [-6.153, -3.553, -0.317], [-4.615, -0.888, -0.317], [-9.23, -3.553, -0.317], [-7.692, -0.888, -0.317], [-6.153, 1.776, -0.317], [-1.538, -0.888, -0.317], [-3.077, 1.776, -0.317], [-7.692, -2.664, 0.307], [-6.153, 0.0, 0.307], [-4.615, 2.664, 0.307], [-6.153, -5.329, 0.307], [-4.615, -2.664, 0.307], [-3.077, 0.0, 0.307], [-9.23, -5.329, 0.307], [0.0, 0.0, 0.307], [-7.692, -2.664, 2.2], [-6.153, 0.0, 2.2], [-4.615, 2.664, 2.2], [-6.153, -5.329, 2.2], [-4.615, -2.664, 2.2], [-3.077, 0.0, 2.2], [-9.23, -5.329, 2.2], [0.0, 0.0, 2.2], [-7.692, -6.217, 2.831], [-6.153, -3.553, 2.831], [-4.615, -0.888, 2.831], [-9.23, -3.553, 2.831], [-7.692, -0.888, 2.831], [-6.153, 1.776, 2.831], [-1.538, -0.888, 2.831], [-3.077, 1.776, 2.831], [-7.686, -6.213, 4.726], [-6.149, -3.555, 4.722], [-4.609, -0.892, 4.726], [-9.226, -3.55, 4.73], [-7.686, -0.89, 4.724], [-6.149, 1.772, 4.722], [-1.534, -0.887, 4.72], [-3.072, 1.779, 4.722], [-9.222, -1.77, 5.355], [-4.612, -4.444, 5.346], [-3.065, -1.781, 5.345], [-7.684, -4.436, 5.357], [-6.148, -1.783, 5.349], [-4.606, 0.889, 5.342], [-3.076, 3.556, 5.348], [-1.531, 0.89, 5.342], [-4.6, 0.89, 7.232], [-1.526, 0.893, 7.23], [-4.606, -4.449, 7.238], [-3.051, -1.795, 7.236], [-9.219, -1.76, 7.253], [-3.073, 3.558, 7.242], [-6.141, -1.787, 7.243], [-7.684, -4.433, 7.257], [-6.136, -0.009, 7.828], [-3.06, -0.014, 7.834], [-1.538, 2.672, 7.836], [-10.751, -2.65, 7.857], [-4.587, -2.675, 7.849], [-7.693, -2.652, 7.891], [-4.593, 2.655, 7.894], [-6.141, -5.317, 7.9], [-6.13, -0.024, 9.706], [-3.064, -0.022, 9.715], [-1.55, 2.672, 9.72], [-7.684, -7.972, 9.753], [-4.569, -2.682, 9.74], [-7.66, -2.712, 9.809], [-6.153, -5.258, 9.831], [-4.576, 2.67, 9.836], [-1.546, 0.92, 10.344], [-6.09, -1.819, 10.365], [-4.597, 0.838, 10.35], [-7.732, -4.454, 10.416], [-4.542, -4.458, 10.427], [-3.056, 3.608, 10.437], [-3.042, -1.782, 10.456], [-9.23, -1.725, 10.484], [-4.7, 0.34, 12.178], [-6.87, -6.957, 12.295], [-1.722, -0.452, 12.249], [-7.268, -1.045, 12.242], [-9.192, -4.624, 12.487], [-4.088, -2.925, 12.541], [-6.366, -4.587, 13.202], [-4.005, 2.233, 13.42], [-2.327, 1.137, 14.979], [-7.805, 0.027, 14.991], [-4.953, -0.058, 15.016], [-7.192, -6.776, 15.1], [-4.627, 3.628, 15.834], [-6.974, -3.024, 15.67], [-9.416, -4.447, 15.9], [-4.114, -2.947, 15.788], [-7.748, -5.32, 17.755], [-5.425, 1.246, 17.675], [-7.969, 0.014, 17.927], [-2.573, 1.342, 17.936], [-10.001, -2.971, 18.514], [-4.616, -1.636, 18.474], [-7.137, -2.949, 18.696], [-1.767, -1.557, 18.717], [-5.443, -3.911, 20.53], [-3.086, 2.699, 20.578], [-5.652, 1.432, 20.615], [-7.955, -5.189, 20.83]]}}], "notes_on_the_results": {"notes": ["the search could add or remove atoms at the chemical potentials given, as if from a reservoir, and the interface energy includes what that gained; had the two crystals been their only source, with pure elements left over, the same cells would give 2.06 J/m², or less if those elements reacted in turn"]}, "run_times": ["structure search with the learned potential PET-MAD, 3 runs (179 to 184 atoms): 749 to 1,143 s each on 16 vCPUs (AMD EPYC).", "r²SCAN relaxation in our DFT code, 3 runs (179 to 184 atoms): 146 to 219 s each on 16 vCPUs (Intel Xeon).", "r²SCAN single point in our DFT code (179 atoms): 952 s on 16 vCPUs (Intel Xeon).", "r²SCAN single point in our DFT code, 2 runs (183 to 184 atoms): 165 to 284 s each on 16 vCPUs (Intel Xeon)."]}